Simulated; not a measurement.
{"formula": "Hf4Ru2In5", "space_group": "P2/m", "property": "plasma frequency and Fermi velocity", "method": {"name": "r²SCAN", "program": "The DFT code and BoltzTraP2 26.3.1", "known_error": "In our tests on 28 metals, its plasma frequencies missed the measured ones by 13% in the median and were mostly too high, most of all in the magnets Fe and FeSn, at 1.7 and 2.6 times the measured."}, "notes": ["BoltzTraP2 interpolated the bands from 1783 irreducible k-points. The sums over the Fermi surface are at 300 K, without spin–orbit coupling. The plasma frequency is Drude's, unscreened. All electrons are taken to have one mean free path λ, which isn't calculated. Correlations that make electrons heavier are left out."], "structure": {"cell": {"a": 7.623, "b": 3.22, "c": 9.386, "beta": 93.56}, "sites": [["Hf", "2m", 0.2985, 0, 0.5647], ["Hf", "2m", 0.3086, 0, 0.1475], ["Ru", "2n", 0.417, 0.5, 0.3568], ["In", "1b", 0, 0.5, 0], ["In", "2n", 0.0357, 0.5, 0.333], ["In", "2n", 0.3462, 0.5, 0.8636]], "relaxed_in": "r²SCAN", "starting_structure": "a calculated one from the Alexandria database"}, "values": {"plasma_frequency_eV": 3.29, "rms_fermi_velocity_1e5_m_per_s": 4.03, "resistivity_times_mean_free_path_1e-16_ohm_m2": 20.2, "lowest_plasma_frequency_eV": 2.62, "highest_plasma_frequency_eV": 3.87, "resistivity_times_mean_free_path_along_best_axis_1e-16_ohm_m2": 15.7, "resistivity_times_mean_free_path_along_worst_axis_1e-16_ohm_m2": 26.7}, "ground_state": {"method": "r²SCAN", "program": "dft", "energy_above_hull_meV_per_atom": 57, "magnetic_order": "none"}, "notes_on_the_results": {"notes": ["The plasma frequency is 3.87 eV along b, 3.26 at 7° from the normal to the ab plane and 2.62 at 7° from a, with a root mean square of 3.29. On their own k-mesh, these sums have 0.53 states per eV and atom at the Fermi level.", "The resistivity times λ is 15.7 × 10⁻¹⁶ Ω m² along b, 20.9 normal to the ab plane and 26.7 along a, with a harmonic mean of 20.2."]}, "run_times": {"this_property": ["r²SCAN single point with band energies, 8 runs (11 atoms, 180 k-points): from 16 s (bands at 253 k-points) to 77 s (bands at 892 k-points) on 16 vCPUs, summing to 6.6 min.", "BoltzTraP2, band interpolation and Boltzmann transport, 4 runs (11 atoms): from 4 s (5 bands, 95 irreducible k-points) to 18 s (6 bands, 1,783 irreducible k-points) on 4 vCPUs (AMD EPYC), summing to 32 s.", "Together these used 1.8 vCPU-hours."]}}